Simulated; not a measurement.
{"formula": "K3Ce3US8", "space_group": "R-3m", "property": "effective masses", "method": {"name": "r²SCAN+rVV10 without spin–orbit coupling or phonons, as the bare bands' conductivity masses, averaged over each edge's carriers at 300 K", "program": "The DFT code and BoltzTraP2 26.3.1"}, "notes": ["A carrier's mass is the harmonic mean over directions.", "The distance to the next band is the least at one k-point, among the states within 0.1 eV of the edge.", "The masses are averaged over magnetic domains.", "A density-of-states mass is that of one band with both spins which would hold as many carriers.", "The moments are held in their order, which a real crystal may have lost at 300 K. Another order, even of nearly the same energy, can halve or double a heavy mass.", "Values are capped at 50 mₑ. A heavier mass is only rough, and the interpolation's noise can make it far too light.", "In reality an actinide's 5f bands are much changed by spin–orbit coupling and by correlation, which are left out, so the figures for any edge that is made of them are only a rough guide.", "Coordinates of k are in the reciprocal axes of the conventional cell.", "The remaining notes are on the crystal's structure and ground state.", "r²SCAN leaves the 4f electron of trivalent Ce at the Fermi level, which can make an insulator a metal. A partly filled 4f shell has several states in r²SCAN, and a calculation can end in one that is up to 0.1 eV per atom above the lowest.", "A partly filled 5f shell has several states in r²SCAN, and a calculation can end in one that is up to 0.1 eV per atom above the lowest, with another gap and another ranking of the magnetic orders.", "The ground state's moments on uranium are the spins alone, without the orbital moments that spin–orbit coupling brings. The real moments on uranium, and their order, may be quite different, or they may vanish.", "r²SCAN puts the filled 5f levels of uranium too high and the empty ones too low, so the real gap may be much wider than r²SCAN's.", "r²SCAN+rVV10 can choose the wrong magnetic order, or give one to a crystal that really has none."], "caution": "Some of these results are doubtful; see the notes after them.", "structure": {"cell": {"a": 8.364, "c": 21.903}, "sites": [["K", "9d", 0.5, 0, 0.5], ["Ce", "9e", 0.5, 0, 0], ["U", "3a", 0, 0, 0], ["S", "6c", 0, 0, 0.2635], ["S", "18h", 0.1594, 0.8406, 0.0667]], "relaxed_in": "r²SCAN+rVV10", "starting_structure": "a calculated one from the Alexandria database"}, "values": {"electron_mass_mₑ": 7.0, "electron_masses_by_direction_mₑ": {"in the ab plane": 4.7, "along c": "over 50"}, "electron_density_of_states_mass_mₑ": 7.7, "effective_density_of_conduction_states_at_300_K_per_cm3": 5.4e+20, "conduction_bottom_at": "near k = (0.26, 0.47, 0.47)", "distance_to_the_next_conduction_band_of_its_spin_eV": 0.12, "distance_to_the_conduction_bottom_of_the_other_spin_eV": 0.77, "hole_mass_mₑ": "over 50", "hole_masses_by_direction_mₑ": {"in the ab plane": "over 50", "along c": "over 50"}, "hole_density_of_states_mass_mₑ": 21, "effective_density_of_valence_states_at_300_K_per_cm3": 2.3e+21, "valence_top_at": "zone-boundary point k = (0, 0.5, 1)", "distance_to_the_next_valence_band_of_its_spin_eV": 0.0, "distance_to_the_valence_top_of_the_other_spin_eV": 2.14}, "ground_state": {"method": "r²SCAN+rVV10", "program": "dft", "energy_above_hull_meV_per_atom": 31, "magnetic_order": "ferromagnetic", "kind_of_order_is_decided_in_this_method": false}, "notes_on_the_results": {"notes": ["Electrons, whose edge lies at a point near k = (0.26, 0.47, 0.47): 4.69 mₑ in the ab plane and 3700 along c, with a harmonic mean of 7.03. Their density-of-states mass, that of one band with both spins which would hold as many carriers as all their valleys do, is 7.69 mₑ. At the edge's own wavevector, the next band of its spin lies 0.31 eV higher. Among the states within 0.1 eV of the edge, that vertical distance falls to about 0.12 eV. The other spin's edge lies about 0.77 eV higher.", "The valence band comes within 0.02 eV of its top at a point near k = (0.26, 0.47, 0.47) too.", "Holes, whose edge lies at the zone-boundary point k = (0, 0.5, 1): 83 mₑ in the ab plane and 2000 along c, with a harmonic mean of 120. Their band comes within 0.02 eV of that edge at a point near k = (0.26, 0.47, 0.47), where the gap counts as direct. Their density-of-states mass, that of one band with both spins which would hold as many carriers as all their valleys do, is 20.6 mₑ. At the edge's own wavevector, the next band of its spin lies 0.07 eV lower. Among the states within 0.1 eV of the edge, that vertical distance falls to zero. The other spin's edge lies about 2.14 eV lower.", "HSE06 puts the conduction bottom at Γ, so the electrons' masses may differ from these.", "HSE06 puts the valence top at Γ, so the holes' masses may differ from these.", "The gap of these bands, 0.31 eV, is well under HSE06's, 2.61, so their edges may be other states than the real ones, or have other shapes.", "The conduction band may be cerium's 4f, which r²SCAN misplaces.", "The remaining notes are on the crystal's structure and ground state.", "The magnetic order is undecided, since the lowest states are too close to rank with confidence."], "on_the_method": {"known_error": "We have no test on magnets or on bands as narrow as its electrons' and holes', whose masses depend strongly on the functional, and whose real carriers often hop as small polarons."}}, "run_times": {"this_property": ["r²SCAN+rVV10 single point with band energies, 5 runs (15 atoms, 96 k-points, spin-polarised): from 72 s (bands at 1 k-point) to 12 min (bands at 320 k-points) on 16 vCPUs (Intel Xeon), summing to 20 min.", "BoltzTraP2, band interpolation and Boltzmann transport (15 atoms, 6 bands, 246 irreducible k-points): 4 s on 4 vCPUs (AMD EPYC).", "Together these used 5.5 vCPU-hours."]}}